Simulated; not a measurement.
{"material": "amorphous Hf₄₈Zr₂₈Al₂₄ oxide", "family": "amorphous high-κ oxides", "design": {"base": "Hf", "second": "Al", "second_percent": 24, "third": "Zr", "third_percent": 28, "fourth": null, "fourth_percent": 0, "nitrogen": 0}, "nominal_atomic_percent": {"Al": 8.33, "Hf": 16.67, "O": 65.28, "Zr": 9.72}, "method": "One cell of this glass, which learned potentials quenched from the melt and DFT then relaxed. One cell's values scatter about the glass's. Springs kept the hot anions from pairing. So fast a quench leaves more disorder than a real glass has, and the composition may really crystallise or unmix. VASP then calculated the cells in r²SCAN+rVV10 at one k-point, without spin. A cell counts as relaxed if no force is over 0.15 eV/Å. A learned potential proposes how the ions follow a strain or a field, and directions in which it slides are pinned. That can leave one cell's modulus a fifth too high. The moduli are Voigt's averages, an upper bound. Neighbours are counted within 1.32 times the cation's usual distance to its three nearest anions, and their means are over the cations. The mean bond length averages each kind of bond's median. The formation energy is from the elements' crystals and molecules, whose runs had their own cutoff and k-meshes, with no correction. The electrons' responses are plain r²SCAN's. The spectrum is of independent electrons on a finer mesh, with the empty bands raised by HSE06's shift. Tauc's line is fitted where α is 30,000 to 200,000 per cm, and no gap is given where it ends well below the cells' lowest transitions. The index is at 633 nm, from ε∞ in a finite field, with that spectrum's dispersion.", "check_against_measurements": {"summary": "Against measurements on dense films and bulk glasses of oxides and oxynitrides, this method's mean error, and its root-mean-square error in a change, were: density 1% low and 5% (45 cases); Young's modulus 18% low and 21% (29 cases); index 1% high and 3% (34 cases); dielectric constant κ 3% low and 37% (76 cases); Tauc gap 13% low and 23% (31 cases, and 1 with no value). Over amorphous materials of all sorts, they were 1% high and 2% for 50 bond lengths, and 1% high and 13% for 53 coordination numbers. No formation energy or thermal conductivity was compared.", "properties": {"density": {"bar": "met", "least_change_taken_as_resolved": "12%"}, "Young's modulus": {"bar": "missed, with an error in a change of 21% (23% among films), against a bar of 11% and 64% for predicting no change", "least_change_taken_as_resolved": "26%"}, "refractive index": {"bar": "missed, with an error in a change of 4.1% among films, against a bar of 3.5% and 19% for predicting no change", "least_change_taken_as_resolved": "7%"}, "dielectric constant κ": {"bar": "missed, with an error in a change of 37% (45% among films), against a bar of 15% and 90% for predicting no change", "least_change_taken_as_resolved": "57%"}, "Tauc gap": {"bar": "missed, with an error in a change of 23%, against a bar of 9% and 39% for predicting no change", "least_change_taken_as_resolved": "26%"}, "mean bond length": {"bar": "missed, with an error in a change of 2.7% among films, against a bar of 2% and 22% for predicting no change", "least_change_taken_as_resolved": "4%"}, "mean coordination number": {"bar": "missed, with an error in a change of 13% (15% among films), against a bar of 10% and 69% for predicting no change", "least_change_taken_as_resolved": "17%"}}}, "atoms_in_the_cell": {"Al": 8, "Hf": 16, "O": 64, "Zr": 10}, "density_g_per_cm3": 6.864, "youngs_modulus_gpa": 135.394, "mean_coordination": 6.029, "mean_bond_length_angstrom": 2.057, "formation_energy_ev_per_atom": -3.585, "static_dielectric_constant": 18.969, "refractive_index": 2.021, "tauc_gap_ev": 5.275, "bulk_modulus_gpa": 112.628, "shear_modulus_gpa": 52.089, "electronic_dielectric_constant": 3.968, "hse06_gap_between_levels_at_gamma_ev": 5.307, "failures": [], "structure_from_the_learned_potential": {"cubic_cell_side_angstrom": 10.672, "positions_angstrom": {"Al": [[3.497, 0.343, 1.448], [3.098, 2.091, 9.555], [4.576, 4.241, 3.074], [6.471, 5.714, 0.671], [0.973, 2.043, 1.045], [1.303, 4.984, 2.314], [9.419, 3.346, 7.533], [1.214, 4.51, 8.726]], "Hf": [[2.703, 7.61, 7.689], [5.208, 8.198, 9.854], [7.42, 1.138, 6.421], [9.06, 3.36, 0.526], [3.156, 8.272, 4.715], [5.192, 5.631, 6.517], [7.058, 1.784, 2.727], [1.172, 0.524, 3.824], [4.337, 1.112, 4.6], [8.48, 6.026, 9.216], [10.326, 8.742, 6.76], [3.186, 7.215, 1.703], [5.667, 9.505, 2.702], [0.624, 7.355, 10.29], [6.494, 6.397, 3.571], [8.301, 8.588, 1.201]], "O": [[8.177, 9.914, 6.161], [5.233, 0.9, 6.454], [2.925, 1.122, 2.927], [8.295, 1.611, 4.454], [3.312, 9.307, 6.553], [0.53, 3.209, 7.785], [0.482, 3.696, 1.4], [9.312, 7.505, 10.527], [0.243, 0.967, 2.184], [3.444, 9.005, 9.076], [3.703, 6.836, 6.027], [6.264, 0.357, 4.081], [3.075, 4.716, 2.226], [7.233, 1.355, 8.534], [3.644, 9.215, 1.345], [4.175, 9.874, 4.059], [7.123, 5.474, 7.654], [1.613, 9.189, 3.543], [2.472, 1.317, 0.361], [8.19, 5.079, 0.402], [10.577, 10.352, 5.243], [6.299, 9.168, 0.684], [4.628, 6.811, 8.379], [2.467, 1.071, 5.503], [5.186, 2.607, 3.459], [9.692, 8.712, 2.686], [7.423, 2.139, 0.563], [10.443, 1.9, 10.373], [2.327, 5.615, 8.014], [9.451, 4.51, 6.228], [7.823, 10.588, 2.226], [8.543, 3.771, 9.0], [0.674, 9.321, 0.141], [6.497, 6.936, 5.611], [0.837, 8.028, 8.37], [10.609, 5.453, 9.501], [5.033, 5.04, 4.593], [0.072, 10.461, 7.892], [2.358, 6.798, 3.572], [9.452, 7.777, 5.081], [5.726, 4.468, 10.151], [1.253, 7.859, 5.805], [8.626, 3.18, 2.508], [5.814, 9.851, 8.838], [4.782, 6.594, 0.55], [0.371, 2.345, 4.785], [8.478, 10.119, 10.299], [2.479, 3.715, 9.764], [0.188, 5.203, 3.688], [9.118, 7.306, 7.664], [5.269, 0.666, 1.477], [4.631, 4.146, 7.828], [5.939, 4.904, 2.204], [0.981, 6.678, 1.628], [4.726, 7.6, 3.152], [6.856, 6.99, 9.862], [8.114, 5.341, 4.205], [6.945, 3.099, 6.606], [2.444, 1.19, 8.197], [7.282, 6.962, 1.767], [9.355, 1.743, 6.907], [2.566, 6.713, 10.377], [4.807, 1.659, 9.415], [7.163, 8.528, 3.634]], "Zr": [[8.58, 9.914, 4.194], [6.595, 0.457, 10.308], [10.322, 10.616, 9.848], [3.931, 5.25, 9.571], [9.583, 3.676, 4.28], [0.364, 7.487, 3.702], [4.091, 10.602, 7.863], [8.323, 6.245, 6.064], [6.388, 3.263, 8.517], [0.782, 1.4, 6.727]]}}, "structure_relaxed_by_dft": {"cubic_cell_side_angstrom": 10.661, "positions_angstrom": {"Al": [[3.509, 0.336, 1.429], [3.094, 2.091, 9.542], [4.58, 4.231, 3.067], [6.464, 5.72, 0.676], [0.983, 2.054, 1.048], [1.31, 4.989, 2.343], [9.413, 3.337, 7.536], [1.21, 4.501, 8.719]], "Hf": [[2.69, 7.604, 7.671], [5.181, 8.195, 9.862], [7.403, 1.143, 6.395], [9.065, 3.374, 0.531], [3.16, 8.255, 4.704], [5.176, 5.627, 6.519], [7.053, 1.786, 2.708], [1.18, 0.507, 3.806], [4.336, 1.103, 4.591], [8.459, 6.024, 9.211], [10.306, 8.739, 6.759], [3.177, 7.201, 1.708], [5.671, 9.489, 2.693], [0.623, 7.345, 10.282], [6.481, 6.391, 3.574], [8.297, 8.586, 1.173]], "O": [[8.181, 9.908, 6.168], [5.232, 0.895, 6.441], [2.934, 1.105, 2.911], [8.282, 1.633, 4.444], [3.331, 9.29, 6.529], [0.533, 3.205, 7.77], [0.492, 3.703, 1.419], [9.304, 7.492, 10.508], [0.243, 0.965, 2.169], [3.422, 9.006, 9.058], [3.681, 6.812, 6.016], [6.269, 0.361, 4.08], [3.082, 4.726, 2.217], [7.221, 1.354, 8.506], [3.683, 9.196, 1.305], [4.179, 9.861, 4.041], [7.108, 5.461, 7.658], [1.625, 9.162, 3.52], [2.47, 1.314, 0.356], [8.175, 5.086, 0.41], [10.571, 10.332, 5.227], [6.303, 9.17, 0.675], [4.62, 6.809, 8.37], [2.465, 1.049, 5.484], [5.187, 2.599, 3.449], [9.667, 8.684, 2.682], [7.445, 2.123, 0.562], [10.451, 1.923, 10.356], [2.327, 5.613, 8.023], [9.429, 4.503, 6.234], [7.8, 10.55, 2.234], [8.537, 3.76, 8.998], [0.674, 9.309, 0.15], [6.477, 6.922, 5.611], [0.827, 8.016, 8.364], [10.594, 5.44, 9.501], [5.022, 5.027, 4.588], [0.076, 10.449, 7.881], [2.339, 6.761, 3.585], [9.432, 7.774, 5.085], [5.732, 4.471, 10.14], [1.249, 7.866, 5.803], [8.61, 3.187, 2.503], [5.798, 9.832, 8.83], [4.779, 6.584, 0.557], [0.378, 2.339, 4.768], [8.486, 10.118, 10.285], [2.473, 3.712, 9.762], [0.165, 5.206, 3.692], [9.101, 7.297, 7.66], [5.278, 0.674, 1.471], [4.617, 4.138, 7.824], [5.942, 4.894, 2.201], [0.983, 6.667, 1.625], [4.703, 7.585, 3.152], [6.844, 7.001, 9.863], [8.104, 5.347, 4.202], [6.926, 3.109, 6.588], [2.442, 1.197, 8.18], [7.256, 6.98, 1.772], [9.338, 1.745, 6.886], [2.574, 6.725, 10.37], [4.799, 1.655, 9.406], [7.124, 8.505, 3.677]], "Zr": [[8.559, 9.875, 4.19], [6.595, 0.458, 10.282], [10.336, 10.625, 9.842], [3.925, 5.247, 9.572], [9.554, 3.652, 4.289], [0.353, 7.462, 3.711], [4.084, 10.589, 7.85], [8.307, 6.239, 6.065], [6.384, 3.27, 8.508], [0.78, 1.401, 6.705]]}}, "run_times": ["melt and quench on the learned potential PET-MAD-S 1.6 (with VASP's single points, to correct its pressure), 6 runs (98 to 103 atoms): 3,127 to 8,820 s each on 4 vCPUs (AMD EPYC, Intel Xeon).", "r²SCAN+rVV10 relaxation in VASP, 6 runs (98 to 103 atoms): 404 to 671 s each on 16 vCPUs (AMD EPYC).", "r²SCAN response to a field in VASP, 4 runs (98 to 103 atoms): 853 to 1,927 s each on 16 vCPUs (AMD EPYC, Intel Xeon).", "r²SCAN+rVV10 force constants in VASP, 4 runs (98 to 103 atoms): 446 to 880 s each on 16 vCPUs (AMD EPYC, Intel Xeon).", "r²SCAN+rVV10 elastic constants in VASP, 6 runs (98 to 103 atoms): 687 to 3,142 s each on 16 vCPUs (AMD EPYC, Intel Xeon).", "HSE06 levels in VASP, 4 runs (98 to 103 atoms): 175 to 270 s each on 16 vCPUs (AMD EPYC, Intel Xeon).", "r²SCAN optical spectrum in VASP, 4 runs (98 to 103 atoms): 400 to 1,060 s each on 16 vCPUs (AMD EPYC, Intel Xeon)."]}